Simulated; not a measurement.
{"material": "Sc(0001) on Ti₂N(110) (anti-rutile structure)", "family": "metal films on conducting carbides and nitrides", "design": {"metal": "Sc(0001)", "substrate": "Ti2N(110)"}, "interface": "Sc(0001) on Ti₂N(110) (anti-rutile structure)", "metal_structure": "hcp", "model": "A clean film on a clean face, at 0 K. It is strained to a common cell with at least six of its atoms to a layer, and never to a smaller one or a multiple of that, even where the two lattices match, so it usually meets the face at many different sites. The work of adhesion is the work to part them, or twice the metal's surface energy if that is less. The contact angle follows from it by the Young–Dupré equation.", "method": "r²SCAN+rVV10 with PAW at 450 eV, in the DFT code. The learned potential PET-MAD searched for the face's reconstruction and the film's placing, and DFT relaxed the lowest that it found, with the ceramic's lower half held and the film's outer layers rigid. There is no dipole correction. Each material's crystal and surface energy, and an insulator's band edges, were calculated once beforehand, and aren't among this design's timed runs.", "check_against_measurements": {"summary": "The work of adhesion was compared with published wetting, mostly read at second hand (Samsonov 1980, Xiao 1996, Nicholas 1998, Frage 2002, and others). Nearly all is of liquid drops, whose works were divided by 0.78, the median ratio of the liquids' measured tensions to the calculated surface energies. Only six pairs on these crystals were scored, too few for a verdict. Changes between Ag, Cu, Co and Ni on TiN were 0.89 J/m² off, against 1.68 for predicting none. The one change of substrate was 2.7 J/m² off, against a single doubtful angle for Co on ZrN, so the least change is supported only for a change of metal. On TiN and TiC, Ag, Cu, Co and Sn came out 0.5 to 1.2 J/m² too high. Pairs that reacted in the laboratory or were disputed were left out, though some are allowed here, such as Co on TiC. The angle was not scored, and the height is unchecked. Those six are all on the rock salt structure. Two that were found later, Cu on Mo₂C and Ag on Ti₂SnC, were missed by 0.1 and 0.2 J/m². The second was calculated to wet fully, so its value is just twice silver's surface energy. The other structures are unchecked, as are films of Sb, Bi and compounds.", "properties": {"work of adhesion": {"bar": "missed, with an error in a change of 1.30 J/m² where at most 0.45 was allowed, on 4 independent changes where 8 were needed", "least_change_taken_as_resolved": "1.5 J/m²"}}}, "work_of_adhesion_J_per_m2": 3.0, "work_to_part_J_per_m2": 3.15, "work_to_part_before_sides_relax_J_per_m2": 3.73, "work_to_part_by_PET_MAD_J_per_m2": 2.7, "given_back_as_sides_relax_J_per_m2": {"film": 0.52, "ceramic": 0.06}, "contact_angle_degrees": 0, "metal_surface_energy_J_per_m2": 1.5, "ceramic_surface_energy_mean_of_both_faces_J_per_m2": 2.87, "first_layer_above_highest_ceramic_atom_angstrom": 1.73, "first_layer_to_nearest_ceramic_atom": {"Sc–Ti": {"least_angstrom": 2.71, "mean_angstrom": 2.9, "film_atoms": 11, "film_atoms_near_the_least": 10, "near_means_within_angstrom": 0.35}, "Sc–N": {"least_angstrom": 2.27, "mean_angstrom": 3.26, "film_atoms": 11, "film_atoms_near_the_least": 4, "near_means_within_angstrom": 0.35}}, "in_the_top_angstrom_of_a_cell_of_the_bare_face": "1 Ti", "area_angstrom2": 105.1, "film_principal_strains": [0.0497, -0.0456], "angle_as_laid_between_film_shortest_in_plane_bond_and_face_shortest_repeat_degrees": 10.9, "k_mesh": [3, 2, 1], "crystals": ["Ti₂N is indexed in P42/mnm, with a = 4.925 Å, c = 3.019 Å, as DFT relaxed it. It started from the Crystallography Open Database's entry 1100031, which PET-MAD relaxed first."], "structure_relaxed_by_PET_MAD": {"cell_angstrom": [[-6.965, -6.037, 0.0], [6.965, -9.056, 0.0], [0.0, 0.0, 30.491]], "elements": ["Ti", "Ti", "Ti", "Ti", "Ti", "N", "N", "N", "N", "N", "Ti", "Ti", "Ti", "Ti", "Ti", "Ti", "Ti", "Ti", "Ti", "Ti", "N", "N", "N", "N", "N", "Ti", "Ti", "Ti", "Ti", "Ti", "Ti", "Ti", "Ti", "Ti", "Ti", "Ti", "Ti", "Ti", "Ti", "Ti", "Ti", "Ti", "Ti", "Ti", "Ti", "N", "N", "N", "N", "N", "N", "N", "N", "N", "N", "Ti", "Ti", "Ti", "Ti", "Ti", "Ti", "Ti", "Ti", "Ti", "Ti", "N", "N", "N", "N", "N", "Ti", "Ti", "Ti", "Ti", "Ti", "Ti", "Ti", "Ti", "Ti", "Ti", "N", "N", "N", "N", "N", "Ti", "Ti", "Ti", "Ti", "Ti", "Sc", "Sc", "Sc", "Sc", "Sc", "Sc", "Sc", "Sc", "Sc", "Sc", "Sc", "Sc", "Sc", "Sc", "Sc", "Sc", "Sc", "Sc", "Sc", "Sc", "Sc", "Sc", "Sc", "Sc", "Sc", "Sc", "Sc", "Sc", "Sc", "Sc", "Sc", "Sc", "Sc", "Sc", "Sc", "Sc", "Sc", "Sc", "Sc", "Sc", "Sc", "Sc", "Sc", "Sc"], "positions_angstrom": [[3.482, -6.04, 5.5], [-3.482, -9.058, 5.5], [-3.482, -6.04, 5.5], [-3.482, -3.021, 5.5], [3.482, -9.058, 5.5], [3.481, -4.53, 6.791], [-3.484, -7.548, 6.791], [-3.484, -4.53, 6.791], [3.481, -10.567, 6.791], [3.481, -7.548, 6.791], [1.375, -4.53, 6.793], [-5.59, -7.548, 6.793], [1.375, -13.586, 6.793], [1.375, -10.567, 6.793], [1.375, -7.548, 6.793], [-1.378, -10.567, 6.791], [-1.378, -7.548, 6.791], [-1.378, -4.53, 6.791], [-1.378, -1.511, 6.791], [5.587, -7.548, 6.791], [-0.001, -12.076, 6.722], [-0.001, -9.058, 6.722], [-0.001, -6.039, 6.722], [-0.001, -3.02, 6.722], [-0.001, -0.002, 6.722], [3.482, -6.038, 8.202], [-3.483, -9.057, 8.202], [-3.483, -6.038, 8.202], [-3.483, -3.02, 8.202], [3.482, -9.057, 8.202], [-0.001, -12.075, 8.864], [-0.001, -9.056, 8.864], [-0.001, -6.037, 8.864], [-0.001, -3.019, 8.864], [6.964, -9.056, 8.864], [-2.067, -10.565, 10.272], [-2.067, -7.546, 10.272], [-2.067, -4.528, 10.272], [4.898, -10.565, 10.272], [4.898, -7.546, 10.272], [2.067, -4.528, 10.272], [-4.898, -7.546, 10.272], [-4.898, -4.528, 10.272], [2.067, -10.565, 10.272], [2.067, -7.546, 10.272], [-0.0, -10.565, 10.272], [-0.0, -7.546, 10.272], [-0.0, -4.528, 10.272], [-0.0, -1.509, 10.272], [-0.0, -13.584, 10.272], [3.482, -6.037, 10.272], [-3.482, -9.056, 10.272], [-3.482, -6.037, 10.272], [-3.482, -3.019, 10.272], [3.482, -9.056, 10.272], [-0.002, -12.078, 11.699], [-0.005, -9.062, 11.71], [-0.003, -6.031, 11.706], [-0.007, -3.011, 11.697], [-0.003, -0.001, 11.643], [3.485, -6.042, 12.335], [-3.451, -9.047, 12.339], [-3.439, -6.022, 12.337], [-3.469, -3.023, 12.348], [3.464, -9.082, 12.337], [3.488, -4.515, 13.774], [-3.44, -7.548, 13.764], [-3.453, -4.525, 13.759], [3.467, -10.585, 13.768], [3.463, -7.552, 13.758], [1.425, -4.483, 13.694], [-5.528, -7.484, 13.685], [1.387, -13.613, 13.786], [1.351, -10.622, 13.818], [1.39, -7.561, 13.744], [-1.411, -10.597, 13.778], [-1.362, -7.52, 13.801], [-1.333, -4.469, 13.859], [-1.374, -1.491, 13.83], [5.543, -7.617, 13.704], [-0.046, -12.142, 13.844], [-0.016, -9.078, 13.842], [0.037, -6.004, 13.826], [0.056, -2.95, 13.848], [0.002, -0.003, 13.702], [3.459, -6.043, 15.119], [-3.487, -9.033, 15.15], [-3.365, -6.025, 15.085], [-3.536, -3.041, 15.12], [3.345, -9.079, 15.095], [0.617, -17.902, 16.139], [0.294, -21.049, 16.074], [2.644, -22.642, 17.551], [5.24, -24.674, 17.106], [-2.315, -22.423, 17.542], [-0.079, -24.183, 16.117], [2.182, -25.964, 17.384], [-2.092, -19.152, 17.365], [-2.648, -25.69, 17.567], [-0.414, -27.399, 16.133], [1.715, -29.611, 17.041], [-1.073, -17.461, 19.776], [-1.796, -20.784, 20.018], [0.487, -22.866, 19.588], [3.304, -24.653, 19.878], [-4.915, -22.252, 19.714], [-2.483, -24.164, 20.089], [0.009, -26.026, 19.578], [2.659, -27.971, 19.772], [1.347, -19.635, 19.247], [3.91, -21.425, 20.019], [-0.463, -29.252, 19.65], [0.738, -17.606, 22.399], [0.105, -20.899, 22.399], [2.637, -22.82, 22.399], [5.17, -24.74, 22.399], [-3.061, -22.271, 22.399], [-0.529, -24.192, 22.399], [2.004, -26.112, 22.399], [-2.428, -18.978, 22.399], [-3.694, -25.564, 22.399], [-1.162, -27.485, 22.399], [1.371, -29.406, 22.399], [-1.162, -17.423, 24.991], [-1.795, -20.716, 24.991], [0.738, -22.637, 24.991], [3.27, -24.558, 24.991], [-4.961, -22.088, 24.991], [-2.428, -24.009, 24.991], [0.105, -25.93, 24.991], [2.637, -27.85, 24.991], [1.371, -19.344, 24.991], [3.904, -21.264, 24.991], [-0.528, -29.223, 24.991]]}, "structure_relaxed_by_DFT": {"cell_angstrom": [[-6.965, -6.037, 0.0], [6.965, -9.056, 0.0], [0.0, 0.0, 30.491]], "elements": ["Ti", "Ti", "Ti", "Ti", "Ti", "N", "N", "N", "N", "N", "Ti", "Ti", "Ti", "Ti", "Ti", "Ti", "Ti", "Ti", "Ti", "Ti", "N", "N", "N", "N", "N", "Ti", "Ti", "Ti", "Ti", "Ti", "Ti", "Ti", "Ti", "Ti", "Ti", "Ti", "Ti", "Ti", "Ti", "Ti", "Ti", "Ti", "Ti", "Ti", "Ti", "N", "N", "N", "N", "N", "N", "N", "N", "N", "N", "Ti", "Ti", "Ti", "Ti", "Ti", "Ti", "Ti", "Ti", "Ti", "Ti", "N", "N", "N", "N", "N", "Ti", "Ti", "Ti", "Ti", "Ti", "Ti", "Ti", "Ti", "Ti", "Ti", "N", "N", "N", "N", "N", "Ti", "Ti", "Ti", "Ti", "Ti", "Sc", "Sc", "Sc", "Sc", "Sc", "Sc", "Sc", "Sc", "Sc", "Sc", "Sc", "Sc", "Sc", "Sc", "Sc", "Sc", "Sc", "Sc", "Sc", "Sc", "Sc", "Sc", "Sc", "Sc", "Sc", "Sc", "Sc", "Sc", "Sc", "Sc", "Sc", "Sc", "Sc", "Sc", "Sc", "Sc", "Sc", "Sc", "Sc", "Sc", "Sc", "Sc", "Sc", "Sc"], "positions_angstrom": [[3.482, -6.04, 5.5], [-3.482, -9.058, 5.5], [-3.482, -6.04, 5.5], [-3.482, -3.021, 5.5], [3.482, -9.058, 5.5], [3.481, -4.53, 6.791], [-3.484, -7.548, 6.791], [-3.484, -4.53, 6.791], [3.481, -10.567, 6.791], [3.481, -7.548, 6.791], [1.375, -4.53, 6.793], [-5.59, -7.548, 6.793], [1.375, -13.586, 6.793], [1.375, -10.567, 6.793], [1.375, -7.548, 6.793], [-1.378, -10.567, 6.791], [-1.378, -7.548, 6.791], [-1.378, -4.53, 6.791], [-1.378, -1.511, 6.791], [5.587, -7.548, 6.791], [-0.001, -12.076, 6.722], [-0.001, -9.058, 6.722], [-0.001, -6.039, 6.722], [-0.001, -3.02, 6.722], [-0.001, -0.002, 6.722], [3.482, -6.038, 8.202], [-3.483, -9.057, 8.202], [-3.483, -6.038, 8.202], [-3.483, -3.02, 8.202], [3.482, -9.057, 8.202], [-0.001, -12.075, 8.864], [-0.001, -9.056, 8.864], [-0.001, -6.037, 8.864], [-0.001, -3.019, 8.864], [6.964, -9.056, 8.864], [-2.067, -10.565, 10.272], [-2.067, -7.546, 10.272], [-2.067, -4.528, 10.272], [4.898, -10.565, 10.272], [4.898, -7.546, 10.272], [2.067, -4.528, 10.272], [-4.898, -7.546, 10.272], [-4.898, -4.528, 10.272], [2.067, -10.565, 10.272], [2.067, -7.546, 10.272], [0.0, -10.565, 10.272], [0.0, -7.546, 10.272], [0.0, -4.528, 10.272], [0.0, -1.509, 10.272], [0.0, -13.584, 10.272], [3.482, -6.037, 10.272], [-3.482, -9.056, 10.272], [-3.482, -6.037, 10.272], [-3.482, -3.019, 10.272], [3.482, -9.056, 10.272], [-0.012, -12.072, 11.702], [-0.011, -9.059, 11.717], [-0.011, -6.035, 11.709], [-0.014, -3.021, 11.697], [-0.009, -0.0, 11.629], [3.48, -6.036, 12.331], [-3.439, -9.052, 12.337], [-3.434, -6.031, 12.332], [-3.475, -3.024, 12.342], [3.453, -9.075, 12.33], [3.474, -4.515, 13.772], [-3.448, -7.56, 13.756], [-3.456, -4.524, 13.738], [3.462, -10.588, 13.744], [3.462, -7.55, 13.747], [1.408, -4.489, 13.686], [-5.543, -7.49, 13.668], [1.382, -13.626, 13.734], [1.351, -10.63, 13.787], [1.385, -7.558, 13.744], [-1.414, -10.596, 13.783], [-1.366, -7.531, 13.809], [-1.342, -4.473, 13.84], [-1.387, -1.482, 13.779], [5.544, -7.615, 13.688], [-0.043, -12.148, 13.853], [-0.012, -9.085, 13.86], [0.024, -6.011, 13.838], [0.039, -2.947, 13.848], [-0.002, -0.009, 13.704], [3.438, -6.044, 15.089], [-3.51, -9.033, 15.14], [-3.412, -6.025, 15.057], [-3.531, -3.046, 15.098], [3.384, -9.09, 15.062], [0.529, -17.872, 16.103], [0.294, -21.037, 16.092], [2.687, -22.709, 17.487], [5.271, -24.636, 17.046], [-2.303, -22.428, 17.452], [-0.048, -24.216, 16.134], [2.257, -25.994, 17.338], [-2.134, -19.17, 17.32], [-2.552, -25.739, 17.483], [-0.375, -27.454, 16.118], [1.752, -29.621, 17.007], [-1.066, -17.489, 19.687], [-1.791, -20.827, 19.954], [0.489, -22.871, 19.484], [3.299, -24.695, 19.835], [-4.911, -22.284, 19.606], [-2.483, -24.2, 20.007], [0.035, -26.006, 19.448], [2.664, -28.023, 19.735], [1.379, -19.629, 19.155], [3.894, -21.444, 19.936], [-0.465, -29.221, 19.529], [0.745, -17.585, 22.311], [0.112, -20.878, 22.311], [2.645, -22.799, 22.311], [5.178, -24.72, 22.311], [-3.054, -22.25, 22.311], [-0.521, -24.171, 22.311], [2.012, -26.092, 22.311], [-2.421, -18.957, 22.311], [-3.687, -25.543, 22.311], [-1.154, -27.464, 22.311], [1.378, -29.385, 22.311], [-1.154, -17.402, 24.903], [-1.787, -20.695, 24.903], [0.745, -22.616, 24.903], [3.278, -24.537, 24.903], [-4.953, -22.067, 24.903], [-2.421, -23.988, 24.903], [0.112, -25.909, 24.903], [2.645, -27.83, 24.903], [1.378, -19.323, 24.903], [3.911, -21.244, 24.903], [-0.521, -29.202, 24.903]]}, "work_of_adhesion_is_capped": "The calculated work to part is larger than the metal's own work of cohesion, so the work of adhesion is the latter. The work to part is the interface's, and a margin of under about 0.1 J/m² doesn't settle which would break first.", "run_times": ["search of a film's placings with PET-MAD (134 atoms): 89 s on 16 vCPUs (AMD EPYC).", "r²SCAN+rVV10 relaxation of a slab, 5 runs (44 to 134 atoms): 42 to 655 s each on 16 vCPUs (Intel Xeon)."]}